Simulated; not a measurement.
{"title": "Selective deposition: binding and first reactions of MoOCl₄ [tetrachlorooxomolybdenum] on Ru(0001), with a quarter layer of O in hcp hollows (2×2)", "notation": "A star marks what is bound to the surface.", "series": [{"series": "Selective deposition: MoOCl₄ [tetrachlorooxomolybdenum] on each surface", "what_changes": "the surface"}, {"series": "Selective deposition: each precursor on Ru(0001), with a quarter layer of O in hcp hollows (2×2)", "what_changes": "the precursor"}], "method": {"slab": "The slab was cut from the bulk crystal, with 4 atomic layers. The lowest 2 are held at the bulk's places. For this record DFT relaxed all but the 32 held atoms of the slab's 68 (Ru₆₄O₄), in a periodic cell of 10.79 by 10.79 Å at 120° (1.01 nm²) that is 27.5 Å high.", "dft": "Plane-wave PAW DFT, with a cutoff of 540 eV (around which the plane waves fade out), a 3×3 mesh of k-points shifted from Γ by 0.5 and 0.5 of a step, Gaussian smearing of 0.2 eV and a dipole correction. Each gas is one molecule in a box, at the same cutoff. Structures were converged on r²SCAN+rVV10's own forces, to 0.03 eV/Å unless a doubt says otherwise, by our optimiser, in which a learned potential only chooses the next point. Each energy is then a single point with a search for lower electronic states, magnetic ones included. The values in optB88-vdW, rev-vdW-DF2 and RPBE are such single points on r²SCAN+rVV10's structures, and not those methods' own minima or saddles. RPBE has no dispersion term, so can put a state that dispersion binds, as it does a large adsorbed molecule, far too high.", "search_for_poses": "Poses of the whole molecule were proposed by the learned potential PET-MAD-S 1.6.0 and another learned potential, from 208 starts and by brief heating. DFT relaxed 7 of the lowest. The bound state is the lowest that stayed whole, of those and of the reactions' own starts, and a lower one may exist.", "search_for_reactions": "The sorts of reaction were chosen by rule, from the molecule's groups and the face's sites. Each was searched with the potential PET-MAD (PET-MAD-S 1.6, learned from r²SCAN without spin), with D3(BJ) added, from many docked starts at a few sites of each kind and from the lowest poses, by climbing from half-made bonds and by driving them. DFT followed the likeliest paths of the likeliest sorts, going by their tops and by how firmly their products are held. A product is its own path's, and a lower one may lie at another site. A saddle has a negative curvature in DFT, and was followed down on both sides. No barrier was searched for between the gas, the bound state and a path's own start. A lower path, or another reaction altogether, may exist.", "warnings": "The optimiser's points go through the program's interface for dynamics, which can warn of a trajectory's energy whenever the search jumps to an unrelated structure. A real change of electronic state at a given structure shows against its single point, and is then listed as a doubt.", "states": "All of these are r²SCAN+rVV10's, unless a key names another method. An atom's number is its place in the cell, and a bonded neighbour is any atom within about 1.3 times the sum of the covalent radii, which at a saddle can be a mere contact. Energies count from the surface before the step, with any arriving gas far away. An imaginary wavenumber is from DFT's curvature along a direction that the optimiser's model gave, so its size is a lower limit. Atoms' moments are Hirshfeld's. Where a molecule has no bound empty level, its LUMO is a state of its box. A d band's centre is taken from 10 eV below the Fermi level to 5 eV above. The dipole is the whole cell's, and is positive where its positive end is on top. Positions are those of the molecule and the atoms that hold it, with the vacuum along +z."}, "known_errors": ["This method's transition states missed our check against measurements: r²SCAN+rVV10 put 18 of 19, mostly of small molecules on silicon and metals, lower against the gas than experiments do, and was off by 0.38 eV on average (76% of their mean size, or 3.7 decades in a rate at 250 °C), and rev-vdW-DF2 by 0.30 eV (59%). A second check judged r²SCAN+rVV10's mean errors by pass marks that we fixed beforehand. Its measurements are mostly of small molecules, and its desorptions mostly of weakly bound ones, near 200 K. The 55 free-energy barriers to desorption from metals were 22% off, mostly too high, which passes, but is no better than guessing one value for all (rev-vdW-DF2 was 30% off, mostly too low, and misses). Without Au and Ag r²SCAN+rVV10's error is 32%, which would miss. The 31 on bare oxides and graphite were 18% off, which passes (rev-vdW-DF2 was 29% off, and misses). The 20 prefactors of desorption were 1.5 decades off, mostly too high, which only just passes, but is no better than guessing one value for all. The 16 free-energy barriers to a first reaction on metals were 26% off, mostly too low, which misses (rev-vdW-DF2 was 26% off, mostly too low, and misses). The 14 free-energy barriers to a layer's decomposition on metals were 51% off, mostly too high, which misses, and is no better than guessing one value for all (rev-vdW-DF2 was 50% off, and misses). The worst was four times too high, in a perfect layer that left its fragments no free site, and 3 more layers gave no value. The 10 chances that a precursor reacts at a collision were 4.2 decades off, too high in 8, which misses, and is no better than guessing one value for all (rev-vdW-DF2 was 4.0 decades off, too high in 8, and misses). About half of those references are our estimates from the dose that saturates a face, whereas the calculation is for its best site. The 12 chances that H₂ or CH₄ reacts at a collision with a metal were 1.6 decades off, too high in 12, which passes (rev-vdW-DF2 was 1.0 decades off, too high in 10, and passes). The 43 full layers' densities were 27% off, which misses. On metals the outcome was right for 42 of 43 molecules that react on heating, and 18 of 27 that leave whole, which misses. Another 5 of its slowest cases hadn't ended. No rate was checked for a precursor of Mo, Ru or Hf, on a native oxide, or for any precursor on a layer.", "In r²SCAN+rVV10, 39 bound states moved by 0.02 eV on average (1% of the binding), and by 0.2 eV at most. The tops of 34 fastest reactions moved by 0.11 eV (11% of the barrier): four were lower by 0.1 to 0.5 eV, and three were higher, the worst by 0.8 and 1.2 eV. Once a slower reaction's top fell by 0.5 eV, which made it the fastest. Both searches share their potentials and their rules for sites, so they can miss the same path.", "Outside the rates, energies are electronic ones, extrapolated to no smearing, with no zero-point, thermal or entropy terms and no spin–orbit coupling. They hold for this slab and coverage, and the slab's size wasn't varied for this case.", "The face is one ideal slab, without steps, defects or impurities other than any that its description names, and it carries one such molecule in each cell.", "These are calculated steps on ideal slabs, and no forecast of whether or where a film grows, even where the methods agree. A rule that we built on such steps called 22 of 50 published cases of selective deposition rightly (44%), where always saying “no selectivity” gets 25."], "binding": {"value": {"quantity": "adsorption energy, which is negative where it binds. With its sign turned it's the barrier to desorption, if none lies in the way of adsorption", "eV": {"r²SCAN+rVV10": -3.51, "optB88-vdW": -2.97, "rev-vdW-DF2": -2.95, "RPBE": -0.82}, "agreement": "The slab's 3 methods with dispersion agree on the sign, and span 0.56 eV, or 16% of r²SCAN+rVV10's value. RPBE, without dispersion, has the same sign as r²SCAN+rVV10."}, "relaxed_poses_above_the_lowest_in_r²SCAN+rVV10_eV": "0.00 (it reacted), 0.21 (it reacted), 0.21 (it reacted), 0.32 (it reacted), 0.35 (it reacted), 0.53, 1.18. These are the relaxations' own energies, before any search for a lower magnetic state.", "held_by": "1 bond between its Mo and the face's O, 1 bond between its Mo and the face's Ru, 3 bonds between its Cl and the face's Ru and 1 bond between its O and the face's Ru", "shortest_distances_Å": {"its Mo to the face's O": 2.06, "its Mo to the face's Ru": 2.78, "its Cl to the face's Ru": 2.44}, "its_most_stretched_bond": "Mo–Cl, by 16%", "states": {"the surface alone": {"bonded_neighbours_Å": {"Ru49": "O65 2.00, 9 Ru at 2.54 to 2.86", "O65": "Ru61 2.00, Ru50 2.00, Ru49 2.00"}, "bader_charges_e": {"Ru49": 0.24, "O65": -0.93}, "work_function_eV": 5.29, "d_band_centres_from_the_fermi_level_eV": {"Ru49": -1.88}, "dipole_e_Å": -0.09}, "the free molecule": {"bonded_neighbours_Å": {"Mo69": "O70 1.65, Cl74 2.29, Cl71 2.29, Cl73 2.29, Cl72 2.29"}, "bader_charges_e": {"Mo69": 2.39}, "homo_lumo_gap_eV": {"r²SCAN+rVV10": 1.66}}, "the bound molecule": {"bonded_neighbours_Å": {"Ru49": "O65 2.01, 9 Ru at 2.54 to 2.87, Mo69 2.78", "O65": "Ru49 2.01, Ru50 2.03, Ru61 2.04, Mo69 2.06", "Mo69": "O70 1.74, O65 2.06, Cl74 2.29, Cl72 2.31, Cl73 2.62, Cl71 2.65, Ru49 2.78"}, "bader_charges_e": {"Ru49": 0.22, "O65": -1.03, "Mo69": 2.12, "sum over the atoms from the gas": -0.66}, "work_function_eV": 6.03, "dipole_e_Å": -0.51}}, "vibrations": {"method": "r²SCAN+rVV10, harmonic, with imaginary wavenumbers written as negative", "moving_atoms": "Cl4MoO2", "zero_point_energy_less_the_reactants_eV": 0.02, "wavenumbers_per_cm": [779, 540, 474, 443, 397, 361, 322, 281, 262, 226, 196, 188, 180, 155, 148, 126, 119, 105, 65, 58, 42]}, "positions_Å": "Ru49 1.39 0.75 12.29; Ru50 -0.02 3.25 12.32; Ru52 2.72 -1.50 12.38; Ru53 4.02 0.73 12.37; Ru54 2.67 3.09 12.38; Ru61 -1.46 0.73 12.34; Ru64 -0.01 -1.52 12.34; O65 0.00 1.58 13.48; Mo69 1.35 1.28 15.01; O70 2.33 2.59 14.42; Cl71 0.11 -1.05 14.74; Cl72 -0.36 2.40 16.10; Cl73 3.34 -0.34 14.45; Cl74 2.11 0.65 17.08"}, "reactions": [{"sort": "scission of its Mo–Cl bond", "equation": "MoOCl₄ → MoOCl₃* + Cl*", "reacting_bonds": {"where_the_path's_search_began": "with only the ligand brought to a Ru atom bonded to one O and nine Ru", "bonds_to_break": ["Mo69–Cl72"], "pairs_that_the_search_drew_together": ["Cl72–Ru49"]}, "outcome": "No barrier was found along this path. DFT followed it downhill to the reacted state. It starts 0.59 eV below the reactants apart, with the gas's nearest atom 3.7 Å from one of the surface's. The product has a lower form, which a learned potential found and DFT relaxed, and the way to it wasn't calculated. The reaction energy is that form's.", "values": [{"quantity": "reaction energy with all the products on the surface, from the reactants apart", "eV": {"r²SCAN+rVV10": -4.34, "optB88-vdW": -3.66, "rev-vdW-DF2": -3.66, "RPBE": -1.59}, "agreement": "The slab's 3 methods with dispersion agree on the sign, and span 0.68 eV, or 16% of r²SCAN+rVV10's value. RPBE, without dispersion, has the same sign as r²SCAN+rVV10."}], "states": [{"state": "the path's start", "is": "no minimum, but the point from which DFT's free relaxation began, as the potential's search placed it", "energy_eV": -0.59, "lengths_Å": {"Mo69–Cl72": 2.35, "Cl72–Ru49": 3.74}}, {"state": "the path's end", "is": "a minimum", "energy_eV": -4.02, "lengths_Å": {"Mo69–Cl72": 3.67, "Cl72–Ru49": 3.92}, "bonded_neighbours_Å": {"Ru49": "O65 2.05, 9 Ru at 2.57 to 2.85, Mo69 2.75", "Mo69": "O70 1.66, O65 2.20, Cl73 2.29, Cl71 2.48, Cl74 2.48, Ru49 2.75", "Cl72": "Ru56 2.35, Ru53 2.56, Ru52 2.56"}, "bader_charges_e": {"Ru49": 0.08, "Mo69": 2.05, "Cl72": -0.4, "sum over the atoms from the gas": -0.61}, "moments_muB": {"cell": 0.74, "Ru49": -0.05, "Mo69": 0.81, "Cl72": 0.0}, "work_function_eV": 5.98, "dipole_e_Å": -0.49, "other_bonds_since_the_reactants": "Ru49–Mo69, Ru52–Cl72, Ru53–Cl72, Ru54–Cl74, Ru56–Cl72, Ru64–Cl71 and O65–Mo69 formed"}, {"state": "the settled product", "bonded_neighbours_Å": {"Ru49": "O65 2.05, 9 Ru at 2.57 to 2.84, Mo69 2.59", "Mo69": "O70 1.67, O65 2.34, Cl73 2.30, Cl71 2.47, Cl74 2.47, Ru49 2.59", "Cl72": "Ru56 2.45, Ru57 2.50, Ru60 2.50"}, "bader_charges_e": {"Ru49": 0.07, "Mo69": 2.01, "Cl72": -0.41}, "moments_muB": {"cell": 0.57, "Ru49": -0.04, "Mo69": 0.69, "Cl72": 0.0}, "work_function_eV": 5.92, "dipole_e_Å": -0.45}], "positions_Å": {"the settled product": "Ru49 1.40 0.74 12.34; Ru54 2.68 3.10 12.31; Ru56 5.41 -1.55 12.31; Ru57 -3.97 0.76 12.42; Ru60 -2.69 -1.48 12.40; Ru64 0.00 -1.54 12.31; O65 -0.02 1.57 13.57; Mo69 1.63 0.61 14.92; O70 3.03 -0.19 15.34; Cl71 0.12 -1.33 14.73; Cl72 -4.18 -0.85 14.32; Cl73 0.41 1.31 16.74; Cl74 2.56 2.89 14.73"}}, {"sort": "scission of its Mo–O bond", "equation": "MoOCl₄ → MoCl₄* + O*", "reacting_bonds": {"where_the_path's_search_began": "with only the ligand brought to a Ru atom bonded to one O and nine Ru", "bonds_to_break": ["Mo69–O70"], "pairs_that_the_search_drew_together": ["O70–Ru49"]}, "outcome": "One saddle was found on the path.", "values": [{"quantity": "barrier, from the bound molecule to the highest saddle", "eV": {"r²SCAN+rVV10": 0.67, "optB88-vdW": 0.75, "rev-vdW-DF2": 0.78, "RPBE": 0.68}, "agreement": "The slab's 3 methods with dispersion span 0.11 eV, or 16% of r²SCAN+rVV10's value."}, {"quantity": "energy of the highest saddle, from the reactants apart", "eV": {"r²SCAN+rVV10": -2.85, "optB88-vdW": -2.22, "rev-vdW-DF2": -2.17, "RPBE": -0.15}, "agreement": "The slab's 3 methods with dispersion agree on the sign, and span 0.68 eV, or 24% of r²SCAN+rVV10's value. RPBE, without dispersion, has the same sign as r²SCAN+rVV10."}, {"quantity": "reaction energy with all the products on the surface, from the reactants apart", "eV": {"r²SCAN+rVV10": -3.34, "optB88-vdW": -2.62, "rev-vdW-DF2": -2.58, "RPBE": -0.55}, "agreement": "The slab's 3 methods with dispersion agree on the sign, and span 0.76 eV, or 23% of r²SCAN+rVV10's value. RPBE, without dispersion, has the same sign as r²SCAN+rVV10."}], "states": [{"state": "the saddle", "is": "a saddle", "energy_eV": -2.85, "lengths_Å": {"Mo69–O70": 2.62, "O70–Ru49": 3.01}, "imaginary_wavenumber_per_cm": 217, "bonded_neighbours_Å": {"Ru49": "O65 2.00, 9 Ru at 2.57 to 2.81, Mo69 2.62", "Mo69": "O65 2.20, Cl73 2.27, Cl72 2.29, Cl74 2.47, Cl71 2.47, Ru49 2.62", "O70": "Ru53 1.97, Ru52 1.97"}, "bader_charges_e": {"Ru49": 0.14, "Mo69": 1.79, "O70": -0.88, "sum over the atoms from the gas": -0.98}, "moments_muB": {"cell": 1.07, "Ru49": -0.17, "Mo69": 1.42, "O70": -0.01}, "work_function_eV": 6.32, "dipole_e_Å": -0.67, "other_bonds_since_the_reactants": "Ru52–O70, Ru53–O70, Ru54–Cl74, Ru64–Cl71 and O65–Mo69 formed"}, {"state": "the path's end", "is": "a minimum", "energy_eV": -3.34, "lengths_Å": {"Mo69–O70": 3.55, "O70–Ru49": 3.45}, "bonded_neighbours_Å": {"Ru49": "O65 2.04, 9 Ru at 2.57 to 2.81, Mo69 2.63", "Mo69": "O65 2.11, Cl73 2.25, Cl72 2.28, Cl71 2.48, Cl74 2.48, Ru49 2.63", "O70": "Ru56 1.94, Ru53 2.01, Ru52 2.01"}, "bader_charges_e": {"Ru49": 0.09, "Mo69": 1.76, "O70": -0.84, "sum over the atoms from the gas": -1.02}, "moments_muB": {"cell": 1.3, "Ru49": -0.16, "Mo69": 1.52, "O70": 0.0}, "work_function_eV": 6.12, "dipole_e_Å": -0.56, "other_bonds_since_the_reactants": "Ru49–Mo69, Ru52–O70, Ru53–O70, Ru54–Cl74, Ru56–O70, Ru64–Cl71 and O65–Mo69 formed"}]}], "rates": {"about": "Rates are by transition-state theory, from each named method's energies on r²SCAN+rVV10's structures, with a value for each temperature. The spread is the range of the methods' logarithms. rev-vdW-DF2 and optB88-vdW are close kin, so their agreement shows little. Gases are ideal, with their translation, rigid rotation, symmetry number and spin. Calculated vibrations are r²SCAN+rVV10's harmonic ones, of the whole molecule and of the surface's light atoms that it engages. A small imaginary one counts as real, and any under 50 cm⁻¹ is raised to that. Estimated vibrations come from a rule of ours, which turns a gas's rigid motions into soft vibrations and is fitted to calculated ones, so their prefactors are only typical ones. On 919 calculated states, most of them outside that fit, it misses the free energy's thermal part by 12% on average (about 13-fold in a rate at 280 °C), and by far more with bulky ligands, so it's shifted to match a like calculated state where there is one. Every site is taken to cover 0.2 nm², to match the calculated one, to ignore its neighbours and to trap each molecule that strikes it while it's empty. Desorption follows from that by detailed balance. “At once” marks a constant over kT/h, about 10¹³ s⁻¹, where this theory fails and no spread is given. A reaction's rate is how fast an unreacted site is converted for good, if that were its only reaction. A product can fall back until its by-product leaves, or until a further step uses it up, which is assumed to take a second. Only the time that a site spends unreacted is counted, so a rate can exceed that step's. A reaction with no barrier, whose product lies below the bound molecule, is taken straight from the gas, with no wait as that molecule, so its rate is an upper limit. The rate includes the wait for a molecule, so it can't exceed the collisions, and methods that all reach that limit may still differ on the barrier. Tunnelling, other conformers and a weakly bound molecule's free gliding are left out, so the spread isn't the whole error. These are single steps on an ideal face, and not rates of growth.", "celsius": [150, 250, 350, 450], "gas_pressure_Pa": 10, "log10_collisions_with_a_site_per_second": [4.2, 4.2, 4.1, 4.1], "the_whole_molecule": {"vibrations": "calculated", "entropy_of_adsorption_J_per_mol_K_at_250_C_and_1_bar": -193, "desorption": {"log10_prefactor_per_second_at_250_C": 18.0, "arrhenius_activation_energy_eV_at_250_C": {"r²SCAN+rVV10": 3.41, "rev-vdW-DF2": 2.85, "optB88-vdW": 2.86}, "log10_rate_constant_per_second": {"r²SCAN+rVV10": [-22.6, -14.8, -9.5, -5.8], "rev-vdW-DF2": [-15.9, -9.4, -5.0, -1.9], "optB88-vdW": [-16.1, -9.5, -5.1, -2.0], "spread": [6.7, 5.4, 4.5, 3.9]}}, "log10_share_of_sites_taken_if_it_did_not_react": {"r²SCAN+rVV10": [0.0, 0.0, 0.0, 0.0], "rev-vdW-DF2": [0.0, 0.0, 0.0, 0.0], "optB88-vdW": [0.0, 0.0, 0.0, 0.0], "spread": [0.0, 0.0, 0.0, 0.0]}}, "reactions": [{"equation": "MoOCl₄ → MoOCl₃* + Cl*", "note": "No barrier was found on the path to its product, so its rate is an upper limit.", "vibrations": "calculated", "log10_chance_that_a_colliding_molecule_reacts_before_it_leaves": {"r²SCAN+rVV10": [0.0, 0.0, 0.0, 0.0], "rev-vdW-DF2": [0.0, 0.0, 0.0, 0.0], "optB88-vdW": [0.0, 0.0, 0.0, 0.0], "spread": [0.0, 0.0, 0.0, 0.0]}, "log10_rate_per_site_per_second_if_it_were_the_only_reaction": {"r²SCAN+rVV10": [4.2, 4.2, 4.1, 4.1], "rev-vdW-DF2": [4.2, 4.2, 4.1, 4.1], "optB88-vdW": [4.2, 4.2, 4.1, 4.1], "spread": [0.0, 0.0, 0.0, 0.0]}}, {"equation": "MoOCl₄ → MoCl₄* + O*", "note": "By r²SCAN+rVV10 at 150 °C its product mostly falls back, so its rate rests on the assumed further step, and would be higher if that is quicker.", "vibrations": "calculated and estimated", "over_its_transition_state_from_the_bound_molecule": {"log10_prefactor_per_second_at_250_C": 13.9, "log10_rate_constant_per_second": {"r²SCAN+rVV10": [5.4, 7.0, 8.1, 8.9], "rev-vdW-DF2": [4.1, 5.9, 7.2, 8.1], "optB88-vdW": [4.4, 6.2, 7.5, 8.4], "spread": [1.3, 1.1, 0.9, 0.8]}}, "log10_rate_per_site_per_second_if_it_were_the_only_reaction": {"r²SCAN+rVV10": [-1.3, -0.9, -0.6, -0.4], "rev-vdW-DF2": [-3.7, -2.9, -2.3, -1.9], "optB88-vdW": [-3.4, -2.6, -2.0, -1.7], "spread": [2.4, 2.0, 1.7, 1.5]}}]}, "run_times": ["placing of the adsorbate's starts, by geometry alone: 2 s on 4 vCPUs (AMD EPYC).", "relaxations with a learned potential, and not DFT, 2 runs (74 atoms): 4 to 21 s each on one shared H100.", "anneals by molecular dynamics, and relaxations with a learned potential, and not DFT, 3 runs (74 atoms): 20 to 48 s each on one shared H100.", "search for poses with the learned potential PET-MAD-S 1.6.0 and D3 (74 atoms): 836 s on 16 vCPUs (AMD EPYC).", "r²SCAN+rVV10 relaxation, with the learned potential PET-MAD choosing the steps, 11 runs (68 to 74 atoms): 116 to 975 s each on 16 vCPUs (AMD EPYC, Intel Xeon).", "r²SCAN+rVV10 single point, with a search for lower electronic states, 10 runs (68 to 74 atoms): 965 to 2,822 s each on 16 vCPUs (AMD EPYC, Intel Xeon).", "r²SCAN+rVV10 relaxation of a molecule in the DFT code, with the learned potential PET-MAD choosing the steps (6 atoms): 19 s on 8 vCPUs (AMD EPYC).", "r²SCAN+rVV10 single point of a molecule in the DFT code, with a search for lower electronic states (6 atoms): 23 s on 8 vCPUs (AMD EPYC).", "search for the step's paths with the learned potential PET-MAD and D3(BJ), 2 runs (74 atoms): 3,333 to 3,360 s each on 16 vCPUs (AMD EPYC).", "r²SCAN+rVV10 search for saddles and their ends in the DFT code, with the learned potential PET-MAD choosing the steps, 4 runs (74 atoms): 532 to 7,776 s each on 32 vCPUs (AMD EPYC, Intel Xeon).", "r²SCAN+rVV10 single point, with a search for lower electronic states, 6 runs (74 atoms): 584 to 1,922 s each on 32 vCPUs (AMD EPYC, Intel Xeon).", "r²SCAN+rVV10 relaxation, with the learned potential PET-MAD choosing the steps (74 atoms): 1,622 s on 32 vCPUs (Intel Xeon).", "rev-vdW-DF2 single point, with a search for lower electronic states, 2 runs (74 atoms): 187 to 657 s each on 32 vCPUs (AMD EPYC, Intel Xeon).", "optB88-vdW single point, with a search for lower electronic states, 2 runs (74 atoms): 176 to 195 s each on 32 vCPUs (AMD EPYC).", "RPBE single point, with a search for lower electronic states, 2 runs (74 atoms): 268 to 271 s each on 32 vCPUs (AMD EPYC, Intel Xeon).", "rev-vdW-DF2 single point of a molecule in the DFT code, with a search for lower electronic states (6 atoms): 56 s on 8 vCPUs (Intel Xeon).", "optB88-vdW single point of a molecule in the DFT code, with a search for lower electronic states (6 atoms): 19 s on 8 vCPUs (AMD EPYC).", "RPBE single point of a molecule in the DFT code, with a search for lower electronic states (6 atoms): 34 s on 8 vCPUs (Intel Xeon).", "rev-vdW-DF2 single point, with a search for lower electronic states, 2 runs (68 to 74 atoms): 312 to 919 s each on 16 vCPUs (AMD EPYC, Intel Xeon).", "optB88-vdW single point, with a search for lower electronic states, 2 runs (68 to 74 atoms): 267 to 548 s each on 16 vCPUs (AMD EPYC, Intel Xeon).", "RPBE single point, with a search for lower electronic states, 2 runs (68 to 74 atoms): 223 to 826 s each on 16 vCPUs (AMD EPYC, Intel Xeon).", "rev-vdW-DF2 single points on 3 structures in the DFT code, with a search for lower electronic states (74 atoms): 687 s on 32 vCPUs (AMD EPYC).", "optB88-vdW single points on 3 structures in the DFT code, with a search for lower electronic states (74 atoms): 629 s on 32 vCPUs (AMD EPYC).", "RPBE single points on 3 structures in the DFT code, with a search for lower electronic states (74 atoms): 714 s on 32 vCPUs (Intel Xeon).", "r²SCAN+rVV10 force constants by finite differences in the DFT code, 2 runs (68 to 74 atoms): 496 to 2,145 s each on 16 vCPUs (AMD EPYC).", "r²SCAN+rVV10 force constants by finite differences in the DFT code (6 atoms): 155 s on 8 vCPUs (AMD EPYC).", "r²SCAN+rVV10 force constants by finite differences in the DFT code (74 atoms): 2,447 s on 32 vCPUs (AMD EPYC)."]}